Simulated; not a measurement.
{"series": "Adatoms on W(110) with Al in a quarter of its top layer", "what_changes": "the adatom", "about": "These values are gathered from the members' own records, and the series may have further members that aren't given here. A pair of members is compared in the methods that have both. The methods disagree on it if two put it in opposite orders, each by more than any stated margin, and it's otherwise too close to tell if one is within that margin. Signs are counted likewise. A percentage is null where the mean size is within the margin. Agreement between methods doesn't show that they're right.", "quantities": [{"quantity": "barrier for hopping, in the easiest direction, in eV", "methods_and_checks": ["Plane-wave PAW in the DFT code. Sites and paths were searched on a learned potential that was corrected to each member's first method, and were converged in every semilocal one, while any hybrid's values are single points. A barrier for hopping is the highest saddle on the lowest route that was found from the adatom's lowest site to a copy of it, less that site's energy. On flat faces, mostly of metals, r²SCAN+rVV10's barriers have a median error of 26% against 87 measurements, which misses our mark of 20%. No strained, capped, alloyed or partly covered metal was among them."], "members": [{"member": "Cu", "r²SCAN+rVV10": 0.501, "PBEsol": 0.532, "RPBE": 0.439}, {"member": "Mo", "r²SCAN+rVV10": 1.507, "PBEsol": 1.606, "RPBE": 1.502}, {"member": "Ru", "r²SCAN+rVV10": 1.201, "PBEsol": 1.234, "RPBE": 1.13}, {"member": "W", "r²SCAN+rVV10": 1.799, "PBEsol": 1.851, "RPBE": 1.751}], "agreement": {"margin": 0.02, "all methods": {"on_each_member's_sign": {"agree": 4, "disagree": 0}, "on_each_pair's_order": {"agree": 6, "disagree": 0}}, "PBEsol against r²SCAN+rVV10": {"on_each_member's_sign": {"agree": 4, "disagree": 0}, "on_each_pair's_order": {"agree": 6, "disagree": 0}, "mean_difference": 0.0538, "mean_absolute_difference_as_percent_of_the_mean_size": 4.3, "mean_absolute_difference_in_changes_between_members_as_percent_of_their_mean_size": 5.3}, "RPBE against r²SCAN+rVV10": {"on_each_member's_sign": {"agree": 4, "disagree": 0}, "on_each_pair's_order": {"agree": 6, "disagree": 0}, "mean_difference": -0.0465, "mean_absolute_difference_as_percent_of_the_mean_size": 3.7, "mean_absolute_difference_in_changes_between_members_as_percent_of_their_mean_size": 5.0}}}, {"quantity": "adsorption energy, in eV", "methods_and_checks": ["Plane-wave PAW in the DFT code. Sites and paths were searched on a learned potential that was corrected to each member's first method, and were converged in every semilocal one, while any hybrid's values are single points. An adsorption energy is from the clean slab and the free atom, and is negative where the atom binds. Against 26 measured adsorption energies of metal atoms, nearly all on metals, r²SCAN+rVV10's median error is 26% (0.53 eV; always guessing the measured median gives 15%), and it binds too strongly in 21. That misses our mark of 10%."], "members": [{"member": "Cu", "r²SCAN+rVV10": -3.858, "PBEsol": -3.87, "RPBE": -3.041}, {"member": "Mo", "r²SCAN+rVV10": -4.892, "PBEsol": -5.961, "RPBE": -4.763}, {"member": "Ru", "r²SCAN+rVV10": -6.302, "PBEsol": -7.289, "RPBE": -5.87}, {"member": "W", "r²SCAN+rVV10": -6.543, "PBEsol": -7.386, "RPBE": -6.143}], "agreement": {"margin": 0.02, "all methods": {"on_each_member's_sign": {"agree": 4, "disagree": 0}, "on_each_pair's_order": {"agree": 6, "disagree": 0}}, "PBEsol against r²SCAN+rVV10": {"on_each_member's_sign": {"agree": 4, "disagree": 0}, "on_each_pair's_order": {"agree": 6, "disagree": 0}, "mean_difference": -0.728, "mean_absolute_difference_as_percent_of_the_mean_size": 13.5, "mean_absolute_difference_in_changes_between_members_as_percent_of_their_mean_size": 35.0}, "RPBE against r²SCAN+rVV10": {"on_each_member's_sign": {"agree": 4, "disagree": 0}, "on_each_pair's_order": {"agree": 6, "disagree": 0}, "mean_difference": 0.445, "mean_absolute_difference_as_percent_of_the_mean_size": 8.2, "mean_absolute_difference_in_changes_between_members_as_percent_of_their_mean_size": 22.1}}}]}